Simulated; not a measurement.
{"formula": "YNi2Ge", "space_group": "R-3m", "property": "relaxed structure and formation energy", "method": {"name": "r²SCAN", "program": "dft", "known_error": "On alloys and other crystals with few anions or none in our tests, it missed measured formation enthalpies by 0.05 eV per atom and volumes by 1.5% on average. Its competing phases and elements may have used any of our builds. Put on one zero, their energies agreed within 0.13 meV per atom in nine of ten, but about one magnetic run in fifty ended in another state."}, "notes": ["The hull is built from a list of measured and predicted phases of these elements, in the same method. Most of those were relaxed by a learned potential and then loosely by DFT, which in a few left the potential's cell as it was.", "In our tests the cohesive energies of 22 transition metals missed by 0.4 eV per atom on average, and a compound carries its elements' errors in proportion.", "The states at the Fermi level are averaged over about 0.1 eV.", "The formation energy is relative to hcp Y (ferromagnetic in r²SCAN, unlike the real metal; the moments lower that metal by about 40 meV per Y atom), ferromagnetic fcc Ni and diamond Ge."], "structure": {"cell": {"a": 4.043, "c": 13.976}, "sites": [["Y", "3a", 0, 0, 0], ["Ni", "6c", 0, 0, 0.1996], ["Ge", "3b", 0, 0, 0.5]], "relaxed_in": "r²SCAN", "before_relaxation": {"source": "a guess, made by putting other elements into a known structure and scaling its cell", "space_group": "R-3m", "cell": {"a": 3.976, "c": 14.889}, "sites": [["Y", "3a", 0, 0, 0], ["Ni", "6c", 0, 0, 0.1962], ["Ge", "3b", 0, 0, 0.5]]}}, "values": {"formation_energy_eV_per_atom": -0.57, "energy_above_hull_meV_per_atom": 86, "cohesive_energy_eV_per_atom": 4.9, "band_gap_eV": 0.0, "states_at_fermi_level_per_eV_per_atom": 0.58, "unenhanced_sommerfeld_coefficient_mJ_per_K2_per_mol_of_atoms": 1.37, "density_g_per_cm3": 7.02, "volume_Å3_per_atom": 16.49, "magnetic_order": "none", "dimensions_of_bonding": 3, "is_polar": false, "nearest_neighbours_Å": {"Ni–Ge": 2.38, "Y–Ni": 2.79}, "neighbours": {"Y": "8 Ni (2 at 2.79 and 6 at 2.99 Å) and 6 Ge at 3.30 Å", "Ni": "3 Ge at 2.38 Å, 3 Ni at 2.51 Å and 4 Y (1 at 2.79 and 3 at 2.99 Å)", "Ge": "6 Ni at 2.38 Å and 6 Y at 3.30 Å [distorted icosahedron]"}, "lowest_mixture_of_other_formulas": [{"formula": "YNi4Ge", "space_group": "Cmmm", "share_of_atoms": 0.5, "formation_energy_eV_per_atom": -0.48, "structure_is_by_analogy": true}, {"formula": "YNiGe", "space_group": "Pnma", "share_of_atoms": 0.5, "formation_energy_eV_per_atom": -0.831, "structure_is_from": "the Materials Project"}], "energy_above_that_mixture_meV_per_atom": 86}, "notes_on_the_results": {"notes": ["DFT reaches this structure both by itself and after a learned potential has taken the relaxation's first steps. No distortion of lower symmetry was looked for, except any that an order of spins or orbitals brings, so the crystal may be unstable against one.", "Another structure of this formula, one built by analogy with a form of YPd₂Ge, in space group Pnma, lies 47 meV per atom below the crystal. That structure has a formation energy of −0.616 eV per atom and 15.7 Å³ per atom, and is listed with 16 atoms in its primitive cell. On its own mesh of k-points, that structure's gap is zero in r²SCAN.", "No lower state came from starting with parallel or opposed spins."]}, "run_times": {"relaxation_and_ground_state": ["The learned potential PET-OMat, first guess at the structure, which DFT may not use (4 atoms): 10 s on 4 vCPUs (AMD EPYC).", "r²SCAN single point, 11 runs: from 7 s (4 atoms, 700 k-points, light settings) to 36 s (8 atoms, 392 k-points, spin-polarised, light settings) on 4 vCPUs (Intel Xeon), summing to 2.7 min.", "r²SCAN single point, 2 runs (8 atoms, spin-polarised, light settings): 9 s (392 k-points) and 12 s (350 k-points) on 16 vCPUs (AMD EPYC).", "r²SCAN relaxation, 3 runs (4 atoms): from 8 s (245 k-points, 2 steps) to 13 s (245 k-points, 5 steps) on 4 vCPUs (Intel Xeon), summing to 33 s.", "r²SCAN relaxation (4 atoms, 4,000 k-points, 6 steps): 14 s on 16 vCPUs (AMD EPYC).", "r²SCAN single point with band energies (4 atoms, 700 k-points, bands at 366 k-points): 16 s on 4 vCPUs (Intel Xeon).", "Together these used 24 vCPU-minutes."]}}